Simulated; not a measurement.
{"formula": "BaCa5Mg2", "space_group": "Immm", "property": "orbital make-up of the electronic states", "method": {"name": "r²SCAN, with Löwdin's projections of the states", "program": "our DFT code", "known_error": "In our tests on 61 crystals, our DFT code and VASP agreed within 0.05 eV on a centre and 1 point on a share nine times in ten, but another choice of orbitals often changes a share by 10 to 60% of itself, and typically moves a centre by 0.1 eV, or by 0.3 for an early metal's d and 0.7 for a metal's p."}, "notes": ["Our DFT code projects the states on free atoms' orbitals, made orthogonal by Löwdin's method, and our own script averages over energy, so counts and shares are approximate."], "caution": "Some of these results are doubtful; see the notes after them.", "values": {"filled_shells": null, "shares_at_the_fermi_level_percent": null}, "structure": {"cell": {"a": 4.059, "b": 11.339, "c": 14.259}, "sites": [["Ba", "2a", 0, 0, 0], ["Ca", "2d", 0.5, 0, 0.5], ["Ca", "8l", 0, 0.2129, 0.3578], ["Mg", "4j", 0.5, 0, 0.2423]], "relaxed_in": "r²SCAN", "starting_structure": "a calculated one from the Alexandria database"}, "ground_state": {"method": "r²SCAN", "program": "our DFT code", "energy_above_hull_meV_per_atom": 67, "magnetic_order": "antiferromagnetic"}, "notes_on_the_results": {"notes": ["A run for this analysis departs from the ground state's: a moment differs by 0.24 μB. So one of the two isn't converged, or they are in different states. For that reason its figures, which follow, don't count as the crystal's values. Filled states per atom, of the shells that this analysis covers, with their centre, and in brackets their mean energies around the 10% and the 90% mark: Ba 5p, 6.0 electrons at −14.49 eV (−14.75 to −14.38). Energies are from the Fermi level, and states are counted down to −17 eV. A shell may have gaps between its marks, and a little weight in a distant band can pull either one far out.", "A run for this analysis departs from the ground state's: a moment differs by 0.24 μB. So one of the two isn't converged, or they are in different states. For that reason its figures, which follow, don't count as the crystal's values. States at the Fermi level, per eV and per atom of each element: Ba 5d 1.317 and Ca 3d 0.699. So the states there are 17% Ba 5d, 45% Ca 3d and 38% in other orbitals. The d shells of Ba and Ca are wide enough to take in part of their neighbours' states, so their shares can be too high. All the states, of both spins, per eV and atom: 0.970 at the Fermi level. Below it they average 1.057 over 0.3 eV and 0.722 over 1.5 eV, and above it 1.386 and 1.245. Within 1.5 eV of the Fermi level, and averaged over about 0.1 eV, that density is highest (1.42) at +0.10 eV. It is lowest (0.51) at −1.40 eV.", "The remaining notes are on the crystal's structure and ground state.", "DFT often gives a metal weak moments that the real one lacks, so this one's may not be real.", "In its magnetic order, a distortion strains the crystal by up to 0.3%, which is averaged out in the structure that is given."]}, "run_times": {"this_property": ["Our DFT code, r²SCAN single point with density of states, 8 runs (16 atoms, 1,156-point k-mesh for the density of states, spin-polarised): from 15 min (243 k-points) to 56 min (588 k-points) on 16 vCPUs (Intel Xeon), summing to 4.3 h.", "Of these, the runs added for the analysis of the shells (methods run: r²SCAN) used 35 vCPU-hours.", "Of these, the runs added for the analysis of the Fermi level (methods run: r²SCAN) used 34 vCPU-hours.", "A calculation may also rest on runs that weren't added for it."]}}